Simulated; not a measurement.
{"formula": "Ba3Au3Zn", "space_group": "C2/m", "property": "Bader charges", "method": {"name": "r²SCAN, with Bader's analysis of the density", "program": "our DFT code", "known_error": "In our tests on over 100 crystals, our DFT code's and VASP's mean charges of an element differed by 0.01 e in the median, and by about 0.3 e at most, in perchlorates, where our DFT code's match a calculation with all the electrons."}, "notes": ["Sites are numbered by element in the order of the structure's list, and are given only where an element's atoms differ by 0.05 e or more.", "A Bader charge is not an oxidation state: in a salt it's usually smaller, and in an alloy it also counts how the atoms share the space.", "Our own script averages the atoms' charges, and gives any maximum of the density on a bond between two like atoms of a non-metal or metalloid to those atoms.", "Electrons between the atoms, as in an electride, count as an atom's unless the density has a maximum there.", "The values leave out spin–orbit coupling."], "structure": {"cell": {"a": 12.142, "b": 4.547, "c": 16.82, "beta": 108.79}, "sites": [["Ba", "4i", 0.0338, 0, 0.2737], ["Ba", "4i", 0.1705, 0, 0.5794], ["Ba", "4i", 0.3283, 0, 0.9007], ["Au", "4i", 0.0624, 0, 0.9382], ["Au", "4i", 0.319, 0, 0.2573], ["Au", "4i", 0.454, 0, 0.5745], ["Zn", "4i", 0.3923, 0, 0.1215]], "relaxed_in": "r²SCAN", "starting_structure": "a calculated one from the Alexandria database"}, "values": {"mean_charges_e": {"Ba": 1.22, "Au": -1.19, "Zn": -0.09}, "charges_of_unlike_sites_e": {"Ba1": 1.19, "Ba2": 1.21, "Ba3": 1.27, "Au1": -1.08, "Au2": -1.27, "Au3": -1.23}, "mean_basin_volumes_Å3": {"Ba": 29.7, "Au": 36.3, "Zn": 21.8}}, "ground_state": {"method": "r²SCAN", "program": "our DFT code", "energy_above_hull_meV_per_atom": 13, "magnetic_order": "none"}, "run_times": {"this_property": ["Our DFT code, r²SCAN single point with Bader charges (14 atoms, 225 k-points): 30 s on 16 vCPUs (AMD EPYC)."]}}